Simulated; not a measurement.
{"formula": "Si2(CN2)N2", "space_group": "Aea2", "property": "doping limits", "method": {"name": "r²SCAN supercells of the charged native defects, at one k-point, corrected for their size, and set against HSE06's band edges, with the energies of some that come near setting a limit from a larger supercell of 168 atoms", "program": "VASP 6.6.1, with our DFT code for the band edges and the permittivity, and pydefect 0.10.1 for the correction", "known_error": "Where two crystals' limits differed by 0.75 eV or more, the one with the lower value had reached the higher measured carrier density in 26 of 26 p-type pairs, mostly against three oxides, and 36 of 47 n-type ones, and in wide gaps the limits can be too hopeful by 0.7 eV or more."}, "notes": ["The limits are from vacancies of Si, C and N; interstitial Si, C and N; the antisites N on Si, N on C, Si on N and C on N. Net charges are in brackets, with any spin. With its electrons paired, each is taken at its usual charges, or, if it has none, at growing charges of both signs, up to one that is too great for it, and beyond 4 only as far as its ions' full charges lead. Unpaired electrons are tried where one of those states has a level for them. A listed state needn't be the defect's stable one anywhere in the gap, and at a high charge may include carriers that the host traps beside it. The supercell has 84 atoms, and its images lie 10.9 Å apart. There, at one mean-value k-point, away from Γ, VASP relaxed 123 defect structures with PBEsol, and then, with r²SCAN, each defect's best at each charge that it held. A relaxation stops, often at its first step in the second functional, once it is predicted to gain under 4 meV more in the first or 8 meV in the second, and that gain is counted. One that runs out of steps may have up to 50 meV left. The size correction (after Kumagai and Oba) uses a static permittivity of 4.9 to 8.8 by axis.", "A limit is the Fermi level at which the first of these native defects costs nothing, and says nothing of whether a dopant dissolves or is shallow.", "The remaining notes are on the crystal's structure and ground state.", "The gap in r²SCAN is typically 20 to 30% too narrow, by our tests."], "caution": "Some of these results are doubtful; see the notes after them.", "values": {"host_band_gap_eV": 5.77, "p_type_limit_above_valence_band_eV": null, "n_type_limit_below_conduction_band_eV": 0.85, "growth_for_these_limits": "the only one that competing phases leave", "are_only_lower_bounds": true}, "structure": {"cell": {"a": 5.469, "b": 13.925, "c": 4.85}, "sites": [["Si", "8b", 0.0971, 0.2023, 0], ["C", "4a", 0, 0, 0.0489], ["N", "8b", 0.0286, 0.0856, 0.0551], ["N", "8b", 0.1257, 0.2281, 0.6543]], "relaxed_in": "r²SCAN", "starting_structure": "a calculated one from the Materials Project"}, "ground_state": {"method": "r²SCAN", "program": "our DFT code", "energy_above_hull_meV_per_atom": 85, "magnetic_order": "none"}, "notes_on_the_results": {"notes": ["Aligned by the mean electrostatic potential, HSE06's valence-band top lies 0.60 eV below r²SCAN's, and its conduction-band bottom 0.24 eV above r²SCAN's, whose gap is 4.93 eV with the supercell's settings. The chemical potentials are bounded by the crystal's competing phases, calculated in our DFT code with r²SCAN at 0 K, and by N₂ at 1000 K and 1 bar, with free energies from CODATA and the NIST-JANAF tables. Any lower form of its own formula is ignored. These energies put the crystal 82 meV per atom above its competing phases of other formulas, so it is taken as level with them, which narrows the chemical potentials' range or fixes them. No growth is in equilibrium with so unstable a crystal. Its own atoms' chemical potentials are on average 0.08 eV higher than those that are used, and one element's may be many times that, which could shift a limit either way.", "With r²SCAN, VASP also relaxed the defects that come within 0.2 eV of setting the n-type limit in a larger supercell, of 168 atoms whose images lie 13.9 Å apart, and corrected them likewise. That changed their energies by +0.14 eV for interstitial N (3−), +0.24 eV for the Si vacancy (4−) and +0.05 eV for interstitial N (2−, spin 1/2). The results include those changes, while the structures and the other defects' energies are the first cell's. The first cell alone gave an n-type limit of 0.90 eV. In our tests, doubling the cell once more moved such defects' pinning levels by 0.03 eV on average, either way, and by 0.16 at most.", "p-type limit: not settled, since the atoms didn't settle around one form of interstitial C (4+), which might pin first. The structures that did settle put it at −0.31 eV or more, counted from the valence-band top into the gap. Only with the Fermi level at that value would interstitial Si (4+) cost nothing. This is with chemical potentials, counted from the elements at 0 K, of −2.99 eV for Si, 0.00 eV for C and 0.00 eV for N, in equilibrium with elemental C and solid Si₃N₄ from the Materials Project. By these energies the crystal can't form from N₂ at 1000 K and 1 bar (−1.03 eV for N).", "In that growth, with the Fermi level at the valence-band top, the formation energies, in the order in which the donors would pin it, are 1.22 eV for interstitial Si (4+), 2.52 eV for interstitial C (4+), 0.63 eV for N on C (+), 2.10 eV for interstitial Si (3+, spin 1/2), 2.43 eV for interstitial C (3+, spin 1/2), 0.82 eV for the N vacancy (+), 4.56 eV for Si on N (5+), 4.04 eV for Si on N (4+, spin 1/2), 3.52 eV for Si on N (3+), 3.88 eV for interstitial N (3+), 2.94 eV for interstitial N (2+, spin 1/2), 4.55 eV for N on Si (3+), 4.10 eV for Si on N (2+, spin 1/2), 4.33 eV for N on Si (2+, spin 1/2), 2.80 eV for interstitial N (+), 4.99 eV for Si on N (+) and 5.40 eV for N on Si (+). Where a defect costs more at a greater charge, by these energies it never takes that charge with the Fermi level in the gap. Interstitial Si (4+) has 5 N at 1.80 to 1.96 Å, and 2 N atoms have moved 0.8 to 0.9 Å towards it.", "n-type limit: 0.85 eV, counted from the conduction-band bottom into the gap. With the Fermi level there, interstitial N (3−) costs nothing. This is in the same growth.", "In that growth, with the Fermi level at the conduction-band bottom, the formation energies, in the order in which the acceptors would pin it, are −2.55 eV for interstitial N (3−), −3.25 eV for the Si vacancy (4−), −1.48 eV for interstitial N (2−, spin 1/2), −1.34 eV for the Si vacancy (3−, spin 1/2), −1.31 eV for N on Si (5−), −0.60 eV for N on Si (4−, spin 1/2), −0.09 eV for the C vacancy (4−), 0.35 eV for N on Si (3−), 0.27 eV for C on N (−), 1.29 eV for the N vacancy (4−, spin 1/2), 1.04 eV for the N vacancy (3−), 0.88 eV for N on Si (2−, spin 1/2), 1.92 eV for the C vacancy (3−, spin 1/2), 0.88 eV for interstitial N (−), 2.14 eV for the N vacancy (2−, spin 1/2), 5.19 eV for Si on N (3−), 1.94 eV for the N vacancy (−), 5.10 eV for Si on N (2−, spin 1/2), 4.12 eV for N on Si (−) and 5.50 eV for Si on N (−). Where a defect costs more at a greater charge, by these energies it never takes that charge with the Fermi level in the gap. For N on Si (7−) there is only a rough estimate from PBEsol, by which it would pin the Fermi level later. Interstitial N (3−) has 2 C at 1.38 Å, and one C atom has moved 0.7 Å towards it.", "HSE06 often falls short in a gap this wide. DD-RSH-CAM, a hybrid whose exact exchange follows the crystal's screening in r²SCAN, puts the band edges 7.4 eV apart, by our DFT code and without spin–orbit coupling. With its edges in place of HSE06's, the same defects would give an n-type limit of 1.56 eV. In our tests on four oxides and nitrides, published n-type limits lay within about 0.2 eV of DD-RSH-CAM's, and three p-type ones between the two hybrids'.", "The N vacancy (3+), the N vacancy (2+), Si on N (7+) and Si on N (6+) are left out, since each doesn't hold that charge here, and takes electrons from the valence band or from distant atoms. Whether a defect holds a charge was tested only in PBEsol or r²SCAN, so a state that is left out might be held with the Fermi level between r²SCAN's band edge and HSE06's. One of the runs for interstitial N (3+) gave no usable energy, so a cheaper form may have been missed.", "A self-trapped electron in the perfect crystal, which isn't counted here, costs nothing with the Fermi level 1.38 eV below the conduction-band bottom, so by this method it pins the Fermi level there first."]}, "run_times": {"this_property": ["Our DFT code, r²SCAN single point (14 atoms, 75 k-points): 8 s on 4 vCPUs (AMD EPYC).", "Our DFT code, HSE06 single point with band energies (14 atoms, 36 k-points, bands at 5 k-points): 26 s on 16 vCPUs (AMD EPYC).", "Our DFT code, r²SCAN single point with band energies (14 atoms, 144 k-points, bands at 4 k-points): 12 s on 4 vCPUs (AMD EPYC).", "Our DFT code, r²SCAN DFPT Γ-point phonons, permittivity and Born charges with their ground state (14 atoms, 75 k-points, 75-point k-mesh for the density and further k-points of its own for the field's response): 12 s on 16 vCPUs (AMD EPYC).", "pydefect, finite-size charge corrections, 163 runs: 1 to 4 s each on 4 vCPUs, summing to 5.5 min.", "Our DFT code, r²SCAN DFPT permittivity and Born charges with their ground state (14 atoms, 75 k-points, 75-point k-mesh for the density and further k-points of its own for the field's response): 8 s on 16 vCPUs (AMD EPYC).", "Our DFT code, RPA@r²SCAN dielectric matrix at one q-point with its ground state (14 atoms, 6 k-points, 770 empty bands, 150 eV screening cutoff): 28 s on 16 vCPUs (AMD EPYC).", "Our DFT code, DD-RSH-CAM single point (14 atoms, 36 k-points): 24 s on 16 vCPUs (AMD EPYC).", "Our DFT code, DD-RSH-CAM's screened stand-in single point with band energies (14 atoms, 36 k-points, bands at 5 k-points): 42 s on 16 vCPUs (AMD EPYC).", "Its runs, timed or not, include those on the perfect crystal, and any on an element, but not those behind its hull of competing phases."]}}